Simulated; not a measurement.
{"subject": "Diffusion of one Co adatom on Ag(100)", "series": ["Adatoms on Ag(100), in which the adatom changes", "Co adatoms on metals' fcc (100) faces, in which the substrate's metal changes"], "substrate": "The cell has Ag₈₀ and one adatom, in 11.53 × 11.53 Å at 90°, and is 23.7 Å high. It was cut from the fcc crystal (a = 4.077 Å in r²SCAN+rVV10), with close-packed rows along x, and its lowest 32 atoms are held. The clean slab was relaxed in each semilocal method, also from one random shake, which found nothing lower by over 0.02 eV. No other reconstruction was tried, whatever the real face does.", "method": {"r²SCAN+rVV10": "Plane-wave PAW in the DFT code, with a cutoff of 510 eV (the middle of a smooth one), 3 × 3 k-points centred on Γ, Gaussian smearing of 0.15 eV extrapolated to zero, and a dipole correction. Spin is collinear, with a free moment. Each site and saddle is converged to 0.03 eV/Å on DFT's own forces, and each saddle's DFT curvature along its path is negative or nearly zero, unless a doubt says otherwise. Forces had an SCF tolerance of 1e-6 eV an atom, which is looser than the default. Each energy had the default, and the program's search for lower electronic states.", "PBEsol": "Converged in the same way at its own lattice constant (-0.6%), with a cutoff of 420 eV. Its points began at r²SCAN+rVV10's, and it had no search of its own for other sites or paths.", "RPBE": "Converged in the same way at its own lattice constant (+3.3%), with a cutoff of 420 eV. Its points began at r²SCAN+rVV10's, and it had no search of its own for other sites or paths.", "search": "The learned potential PET-OMat-S v1.0.0, corrected to this case's 17 r²SCAN+rVV10 points, proposed the structures. From 4 unlike places it found 1 site and traced 1 path between sites, and 2 exchanges with one surface atom, of which DFT followed the lowest if it came within about 0.6 eV of the hops. Every energy here is DFT's, but which sites a saddle joins, and the stability of each point in other directions, rest on that corrected potential.", "left_out": "The energies have no zero-point or thermal part, and no spin–orbit coupling. The cell is neutral, and the surface has no defects but those named."}, "known_errors": ["Against 87 measured barriers on flat faces, mostly of metals, r²SCAN+rVV10's median error is 26% (0.08 eV), more often too high than too low, which misses our mark of 20%. Between cases that share an adatom or a substrate and differ by over 0.1 eV, it has the right order in 169 of 186 pairs, with a mean error of 47% of the mean difference. The measurements have errors too, and those of different laboratories sometimes differ severalfold. On the 67 that all three have, the median errors are 25% in r²SCAN+rVV10, 26% in PBEsol and 19% in RPBE.", "Against 26 measured adsorption energies of metal atoms, nearly all on metals, r²SCAN+rVV10's median error is 26% (0.53 eV; always guessing the measured median gives 15%), and it binds too strongly in 21. That misses our mark of 10%.", "A harder search from other starts, begun on another potential, was made for 24 random cases of this sort. It changed none of 31 barriers by over 0.03 eV, and 2 more had a value in only one of the searches. Rearranged structures are only met by chance, and it met one over 0.1 eV below the usual search's lowest in 1 of those cases. In one its lowest site was 1.6 eV (20%) higher.", "In 15 random cases on flat metals, two more layers with a finer k-mesh and more vacuum changed barriers by a mean of 0.01 eV (2% of their mean size) and at most 0.03 eV, and adsorption energies by a mean of 0.04 eV (1% or less of their mean size) and at most 0.14 eV. In 1 case the larger cell gave no barrier. In one more the two cells' lowest sites were unlike structures, 2.8 eV apart.", "In 11 random cases on flat metals, a wider cell changed barriers by a mean of 0.01 eV (3% of their mean size) and at most 0.07 eV, and adsorption energies by a mean of 0.04 eV (1% of their mean size) and at most 0.11 eV. In one more the two cells' lowest sites were unlike structures, 1.1 eV apart."], "meanings": "An adsorption energy is from the clean slab and the free atom, and is negative where the atom binds. A barrier for hopping is the highest saddle on the lowest route that was found from the adatom's lowest site to a copy of it, less that site's energy. A structure counts as rearranged, and not as a site, if an atom of the slab has left its place, or if the adatom lies over 2 Å below where it would touch the slab from above (by covalent radii). In an exchange the adatom takes a surface atom's place, and that atom becomes the adatom. Its barrier also counts from the lowest site.", "energies_eV": {"barrier for hopping, in the easiest direction": {"r²SCAN+rVV10": 0.689, "PBEsol": 0.829, "RPBE": 0.611}, "barrier for exchange with a surface atom": {"r²SCAN+rVV10": 0.49, "PBEsol": 0.488, "RPBE": 0.312}, "adsorption energy": {"r²SCAN+rVV10": -2.898, "PBEsol": -3.153, "RPBE": -2.159}}, "agreement_between_methods": ["The barrier for hopping spans 0.218 eV among these 3 methods, or 31% of their mean size.", "The adsorption energy spans 0.994 eV among these 3 methods, or 36% of their mean size.", "Of the easiest hop and exchange, exchange is lower in r²SCAN+rVV10, PBEsol and RPBE.", "They agree on the sign of each energy that more than one of them gives."], "rates_per_second": {"about": "At 25, 100, 250 and 400 °C, for crossing one copy of that saddle from the site that its barrier counts from, by transition-state theory with no tunnelling or recrossing. Every method takes r²SCAN+rVV10's prefactors, which treat the adatom alone, on a held slab, as a quantum harmonic oscillator. The prefactors haven't been checked against measurements, and an error of 0.1 eV in a barrier changes a rate 49-fold at 25 °C and 5.6-fold at 400 °C.", "hopping, in the easiest direction": {"prefactor": "3.6e12, 3.6e12, 3.6e12, 3.6e12 (from vibrations of 4.0, 4.0 and 4.4 THz at the site, and 3.7 and 5.1 THz across the saddle)", "r²SCAN+rVV10": "8.2e0, 1.8e3, 8.3e5, 2.5e7", "PBEsol": "3.5e-2, 2.3e1, 3.7e4, 2.2e6", "RPBE": "1.7e2, 2.0e4, 4.7e6, 9.6e7", "fastest_over_slowest": "4.8e3, 8.8e2, 1.3e2, 43"}, "exchange with a surface atom": {"prefactor": "3.6e12, 3.6e12, 3.6e12, 3.6e12 (assumed to be that for hopping in the easiest direction, so these rates may be tenfold off or more)", "r²SCAN+rVV10": "1.9e4, 8.7e5, 6.9e7, 7.7e8", "PBEsol": "2.0e4, 9.3e5, 7.2e7, 8.0e8", "RPBE": "1.9e7, 2.2e8, 3.6e9, 1.7e10", "fastest_over_slowest": "1.0e3, 2.5e2, 52, 22"}}, "routes_in_r²SCAN+rVV10": {"barrier for hopping, in the easiest direction": "Routes of this height span the whole plane. On the corrected potential one of them has 1 move, of 2.9 Å, and advances by (0.0, 2.9) Å.", "barrier for exchange with a surface atom": "On the corrected potential the Ag atom that is pushed out ends 3.8 Å from where the adatom was."}, "sites_and_saddles_in_r²SCAN+rVV10": {"lowest site": {"place": "a fourfold hollow", "nearest_neighbours_A": "1 Ag at 2.58, 3 Ag at 2.59", "height_over_the_clean_slab's_outermost_atom_A": 1.52, "most_displaced_atom_of_the_slab": "Ag, by 0.07 Å", "adatom's_Bader_charge_e": 0.22, "adatom's_Hirshfeld_moment_muB": 2.13, "cell's_moment_muB": 2.14, "change_in_the_work_function_eV": -0.12, "atoms_around_the_adatom_A": "Co 0.00 0.00 0.00; Ag 1.48 1.48 -1.51; Ag 1.48 -1.50 -1.51; Ag -1.50 1.48 -1.50; Ag -1.50 -1.49 -1.50; Ag -0.01 -0.01 -3.52"}, "saddle of the hop": {"energy_over_the_lowest_site_eV": 0.689, "place": "a bridge", "nearest_neighbours_A": "1 Ag at 2.49, 1 Ag at 2.50", "height_over_the_clean_slab's_outermost_atom_A": 1.91, "most_displaced_atom_of_the_slab": "Ag, by 0.10 Å", "adatom's_Bader_charge_e": 0.17, "adatom's_Hirshfeld_moment_muB": 2.21, "cell's_moment_muB": 2.25, "change_in_the_work_function_eV": -0.2, "adatom's_rough_share_of_the_motion_along_the_path": 0.94, "atoms_around_the_adatom_A": "Co 0.00 0.00 0.00; Ag -1.52 0.00 -1.98; Ag 1.52 0.00 -1.98; Ag -1.43 2.85 -1.87; Ag -1.43 -2.85 -1.87; Ag 1.44 -2.85 -1.87; Ag 1.44 2.85 -1.87"}, "saddle of the exchange": {"energy_over_the_lowest_site_eV": 0.49, "nearest_neighbours_A": "1 Ag at 2.47, 1 Ag at 2.48, 1 Ag at 2.49, 1 Ag at 2.66, 1 Ag at 2.67", "height_over_the_clean_slab's_outermost_atom_A": 0.64, "most_displaced_atom_of_the_slab": "Ag, by 1.33 Å, with its neighbours 1 Co at 2.49, 2 Ag at 2.62, 1 Ag at 2.87, 1 Ag at 2.98 Å", "adatom's_Bader_charge_e": 0.24, "adatom's_Hirshfeld_moment_muB": 2.05, "cell's_moment_muB": 2.04, "change_in_the_work_function_eV": 0.03, "adatom's_rough_share_of_the_motion_along_the_path": 0.46, "atoms_around_the_adatom_A": "Co 0.00 0.00 0.00; Ag 2.09 -1.18 -0.61; Ag -1.19 2.09 -0.62; Ag -1.76 -1.75 0.14; Ag 0.40 0.42 -2.59; Ag 1.83 1.84 -0.63; Ag 0.44 -2.42 -2.56; Ag -2.44 0.46 -2.58"}, "end of the exchange": {"nearest_neighbours_A": "1 Ag at 2.61, 1 Ag at 2.71, 2 Ag at 2.74, 1 Ag at 2.75, 2 Ag at 2.78, 2 Ag at 2.94", "height_over_the_clean_slab's_outermost_atom_A": -0.19, "most_displaced_atom_of_the_slab": "Ag, by 2.46 Å, with its neighbours 1 Co at 2.61, 2 Ag at 2.70, 1 Ag at 2.79 Å", "place": "in the place of the atom that it pushed out", "adatom's_Bader_charge_e": 0.29, "adatom's_Hirshfeld_moment_muB": 2.03, "cell's_moment_muB": 2.05, "change_in_the_work_function_eV": -0.14, "atoms_around_the_adatom_A": "Co 0.00 0.00 0.00; Ag -1.30 -1.30 1.84; Ag 1.41 1.41 -1.84; Ag -1.46 1.41 -1.84; Ag 1.41 -1.46 -1.84; Ag -1.46 -1.46 -1.82; Ag -0.02 2.78 0.18; Ag 2.78 -0.02 0.18; Ag -2.93 0.05 0.17; Ag 0.05 -2.93 0.17; Ag -0.02 -0.02 -3.87; Ag 2.85 2.85 0.18; Ag 2.89 -2.90 0.18; Ag -2.90 2.89 0.18; Ag -2.91 -2.91 0.22"}}, "clean_surface": {"work_function_eV": {"r²SCAN+rVV10": 4.29, "PBEsol": 4.39, "RPBE": 4.06}, "top_layer's_d_band_centre_from_the_Fermi_level_eV": {"r²SCAN+rVV10": {"Ag": -4.38}}}, "free_atom": {"moment_muB": {"r²SCAN+rVV10": 3.0, "PBEsol": 3.0, "RPBE": 3.0}}, "run_times": ["r²SCAN+rVV10 relaxation of a bulk metal in the DFT code (1 atoms): 8 s on 8 vCPUs (AMD EPYC).", "r²SCAN+rVV10 relaxation of a clean slab (80 atoms): 456 s on 16 vCPUs (AMD EPYC).", "search for sites and paths on the learned potential PET-OMat-S v1.0.0 (81 atoms): 92 s on 8 vCPUs (AMD EPYC).", "r²SCAN+rVV10 single points that steer the search in the DFT code, 5 runs (81 atoms): 1,036 to 2,069 s each on 16 vCPUs (AMD EPYC, AMD EPYC 9755, Intel Xeon).", "search for sites and paths on the learned potential PET-OMat-S v1.0.0, corrected to the DFT points so far, 2 runs (81 atoms): 234 to 253 s each on 8 vCPUs (AMD EPYC).", "r²SCAN+rVV10 points that settle a minimum, and its search for lower states, in the DFT code, 2 runs (81 atoms): 1,643 to 2,648 s each on 16 vCPUs (Intel Xeon).", "r²SCAN+rVV10 points that settle a saddle, and its search for lower states, in the DFT code, 2 runs (81 atoms): 3,200 to 7,322 s each on 16 vCPUs (Intel Xeon).", "r²SCAN+rVV10 single point of a clean slab, with the search for lower states, in the DFT code (80 atoms): 2,434 s on 16 vCPUs (Intel Xeon).", "r²SCAN+rVV10 states of a free atom in the DFT code (1 atoms): 152 s on 8 vCPUs (AMD EPYC).", "r²SCAN+rVV10 single points for the adatom's vibrations in the DFT code, 2 runs (81 atoms): 5,370 to 7,041 s each on 16 vCPUs (Intel Xeon).", "PBEsol relaxation of a bulk metal in the DFT code (1 atoms): 8 s on 8 vCPUs (AMD EPYC).", "PBEsol relaxation of a clean slab, 2 runs (80 atoms): 26 to 237 s each on 16 vCPUs (AMD EPYC).", "PBEsol single point of a clean slab, with the search for lower states, in the DFT code (80 atoms): 247 s on 16 vCPUs (AMD EPYC).", "PBEsol states of a free atom in the DFT code (1 atoms): 26 s on 8 vCPUs (AMD EPYC).", "PBEsol points that settle a minimum, and its search for lower states, in the DFT code (81 atoms): 1,231 s on 16 vCPUs (Intel Xeon).", "PBEsol points that settle a saddle, and its search for lower states, in the DFT code, 2 runs (81 atoms): 626 to 654 s each on 16 vCPUs (AMD EPYC).", "RPBE relaxation of a bulk metal in the DFT code (1 atoms): 8 s on 8 vCPUs (AMD EPYC).", "RPBE relaxation of a clean slab, 2 runs (80 atoms): 24 to 261 s each on 16 vCPUs (AMD EPYC).", "RPBE single point of a clean slab, with the search for lower states, in the DFT code (80 atoms): 280 s on 16 vCPUs (AMD EPYC).", "RPBE states of a free atom in the DFT code (1 atoms): 30 s on 8 vCPUs (AMD EPYC).", "RPBE points that settle a minimum, and its search for lower states, in the DFT code (81 atoms): 2,529 s on 16 vCPUs (AMD EPYC).", "RPBE points that settle a saddle, and its search for lower states, in the DFT code, 2 runs (81 atoms): 950 to 1,319 s each on 16 vCPUs (AMD EPYC, Intel Xeon)."]}